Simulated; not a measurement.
{"title": "Diffusion of Ge through V₂AlC, by Al vacancies", "series": ["Ge in conducting carbides, on a metal's site", "Guests in V₂AlC, on the Al site"], "method": "Plane-wave PAW DFT in our DFT code, in a neutral periodic cell of the ideal crystal, of fixed size, at 0 K, with no zero-point energy or spin–orbit coupling. The learned potential PET-OMat-S 1.0 proposed starting structures, and gives none of the values. r²SCAN relaxed them with quicker settings: a 2×2×2 k-mesh, a smearing of 0.2 eV, coarser grids, larger cores for a host's late metals, and plane waves that fade out around 390 eV. r²SCAN's energies are single points at those structures, on a 6×6×5 mesh (interpolated from a coarser one) with that cutoff at 390 eV and a search for lower electronic and magnetic states, and are extrapolated from a smearing of 0.1 eV to none. PBEsol, RPBE and optB86b-vdW gave single points on the coarse mesh, with spin only where r²SCAN has moments and with those structures stretched to each one's own lattice, and take r²SCAN's correction for the mesh.", "search": "The potential found 7 forms and tried 35 paths between them. r²SCAN then made 8 relaxations, screened the saddles that could matter by single points, and made 4 climbing-image elastic bands, from bent starts. No saddle's vibrations were calculated. The search allows one vacancy, within 5.7 Å of the guest, and at most one host atom on a wrong site, so it leaves out clusters of vacancies. This is diffusion through the perfect lattice, while in a real film grain boundaries are often much faster.", "definitions": "The migration barrier is the highest saddle of the lowest path found on which the guest can travel without end, over the defect's lowest form. The pair has to travel as a whole, so the vacancy must also get round the guest, or leave it and come back. A binding energy is positive where the two attract. The activation energies are the highest saddle over the lone guest on its site, with and without the cost of making the vacancy, and hold at low temperature while few guests are paired. But where a vacancy costs less than the binding energy, most guests on these sites are paired in equilibrium, so the one with equilibrium vacancies counts from the pair, and equals the migration barrier. Clusters aren't allowed for. A guest that prefers another sort of site has to pay that difference too. A removed host atom joins its own pure element (body-centred cubic V; face-centred cubic Al; diamond), so energies for different sites aren't for one equilibrium. A relaxation volume is by how much the defect would swell the crystal at a fixed shape (which the bulk modulus also assumes), and directions are on the conventional cell's three axes.", "known_errors": "Against measurements, the main method's activation energies with equilibrium vacancies, taken at a pure element's chemical potential or midway between the two and not at these records' narrower limits, were 51% off on average (2.25 eV, and at worst 101% too high, for Mo in MoSi₂) for 10 cases in TiC, ZrC, NbC, NiAl, MoSi₂, TiSi₂, CoSi₂ and TiN, and 9 were too high. That misses our mark for the values. The other functionals erred alike. The cell's size and the search's limits explain a part. The rest, which wasn't tested, is probably that real samples are off stoichiometry, and diffuse by clusters of defects or along boundaries. So diffusion in a real film may be many decades faster. The barrier wasn't checked apart from the other terms. In tests, a final mesh 1.6 times as dense moved 9 barriers by 0.01 eV on average (0.4% of their size, and 0.03 eV at most), and 21 vacancies' formation energies by 0.03 eV on average (1.4% of their size, and 0.13 eV at most). Cells of twice the size moved 14 barriers by 0.09 eV on average (3.0% of their size, and 0.39 eV at most), and 12 vacancies' formation energies by 0.07 eV on average (2.3% of their size, and 0.29 eV at most). VASP in our DFT code's place moved 7 barriers by 0.01 eV on average (0.3% of their size, and 0.02 eV at most), and 4 vacancies' formation energies by 0.01 eV on average (0.3% of their size, and 0.02 eV at most). The search can miss a lower path or form. Of 53 routes that a test searched again, twice as hard and with other potentials, 4 ended with a saddle or a resting form over 0.1 eV lower, and 2 with one that much higher, by up to 23% of the barrier. Binding energies are less sure in proportion. The denser mesh moved 7 of them by 0.03 eV on average (9% of their size, and 0.06 eV at most), and the larger cells moved 10 by 0.04 eV (10%, and 0.14 eV at most).", "host": {"name": "V₂AlC", "structure": "layered MAX phase", "space_group": "P6_3/mmc (194)", "r²SCAN lattice constants, Å": [2.886, 2.886, 13.119], "r²SCAN bulk modulus, GPa": 185, "supercell": "128 sites, at least 11.54 Å from their images", "formation energy, eV per atom": {"r²SCAN": -0.62, "PBEsol": -0.58, "RPBE": -0.56, "optB86b-vdW": -0.57}}, "values": {"migration barrier, eV": {"r²SCAN": 0.91, "PBEsol": 0.85, "RPBE": 0.8, "optB86b-vdW": 0.8}, "vacancy's formation energy, eV": {"against pure Al": {"r²SCAN": 2.98, "PBEsol": 2.94, "RPBE": 2.66, "optB86b-vdW": 2.86}}, "activation energy with equilibrium vacancies, eV": {"against pure Al": {"r²SCAN": 3.6, "PBEsol": 3.55, "RPBE": 3.21, "optB86b-vdW": 3.42}}, "binding energy of the lowest pair, eV": {"r²SCAN": 0.29, "PBEsol": 0.24, "RPBE": 0.24, "optB86b-vdW": 0.24}, "activation energy at a fixed concentration of vacancies, eV": {"r²SCAN": 0.62, "PBEsol": 0.6, "RPBE": 0.55, "optB86b-vdW": 0.56}, "r²SCAN binding energy of a pair 5.0 Å apart, partly with the quicker settings, eV": 0.1, "the path's highest hop that moves the guest": {"in which": "the guest moves 2.62 Å", "its top over the lowest pair, eV": {"r²SCAN": 0.58, "PBEsol": 0.61, "RPBE": 0.55, "optB86b-vdW": 0.57}}, "directions": "That barrier is for travel within the (0 0 1) plane or any equivalent. No way in all three dimensions was established. A vacancy that goes further than 5.7 Å from the guest wasn't tried, and might open more directions at that barrier.", "agreement": "r²SCAN, PBEsol, RPBE and optB86b-vdW put the migration barrier from 0.80 to 0.91 eV, a spread of 12% of r²SCAN's value."}, "rates": {"about": "Each is log₁₀ of a rate in s⁻¹, as ν exp(−E/kT) with that functional's energy. ν is 4.7 THz, the frequency in a sine-shaped well of the limiting hop's r²SCAN height, length and mass. That leaves out the entropy and the number of equivalent hops, which can add two or more decades, and an error of 0.1 eV is 0.75 decades at 400 °C.", "one pair's passages over the highest saddle": {"100 °C": {"r²SCAN": 0.4, "PBEsol": 1.2, "RPBE": 1.9, "optB86b-vdW": 1.9}, "400 °C": {"r²SCAN": 5.9, "PBEsol": 6.3, "RPBE": 6.7, "optB86b-vdW": 6.7}, "800 °C": {"r²SCAN": 8.4, "PBEsol": 8.7, "RPBE": 8.9, "optB86b-vdW": 8.9}}}, "the lowest form, in r²SCAN": {"form": "The guest is on a site of Al, 0.13 Å from its centre. Empty site: Al (2.8 Å from the guest).", "guest's nearest atoms' distances, Å": {"V": [2.64, 2.64, 2.7, 2.7, 2.77, 2.77], "Al": [2.83, 2.83, 2.97, 2.98, 3.05]}, "guest's moment, μB": 0.0, "relaxation volume, Å³": -2.5, "atoms around the guest (x y z from it, Å)": "V 1.30 0.83 2.14; V 1.30 0.83 -2.14; V -0.13 -1.66 2.13; V -0.13 -1.66 -2.13; V -1.58 0.83 2.12; V -1.58 0.82 -2.12; Al 1.34 2.49 0.00; Al 1.37 -2.48 0.00; Al -1.59 -2.51 0.00; Al -1.58 2.53 0.00; Al -3.05 -0.02 0.00"}, "the highest saddle, in r²SCAN": {"on a hop in which": "an atom of Al moves 2.73 Å", "that atom's nearest atoms' distances, Å": {"Al": [2.5, 2.68], "V": [2.52, 2.52, 2.85, 2.86, 2.96, 2.96]}, "guest's nearest atoms' distances, Å": {"V": [2.66, 2.66, 2.69, 2.69, 2.75, 2.75], "Al": [2.85, 2.94, 2.95, 3.01, 3.02]}, "guest's moment, μB": 0.0, "relaxation volume, Å³": -0.5, "atoms around the guest (x y z from it, Å)": "V 1.37 0.87 2.11; V 1.37 0.87 -2.11; V -0.08 -1.64 2.12; V -0.08 -1.64 -2.12; V -1.52 0.85 2.12; V -1.52 0.85 -2.12; Al 1.42 -2.48 0.00; Al 1.16 2.70 0.00; Al -1.54 -2.51 0.00; Al -1.60 2.55 0.00; Al -3.02 0.00 0.00; Al 3.24 1.31 0.00"}, "path": {"about": "Energies here are r²SCAN's with the quicker settings, over form A, which is the lowest with the final ones. These hops can be repeated without end, and each round advances the guest by 2.5 Å along [1 -1 0] on average.", "forms": {"A": {"energy, eV": 0.0, "form": "The guest is on a site of Al, 0.13 Å from its centre. Empty site: Al (2.8 Å from the guest)."}, "B": {"energy, eV": 0.21, "form": "The guest is on a site of Al, 0.02 Å from its centre. Empty site: Al (5.0 Å from the guest)."}, "C": {"energy, eV": 0.19, "form": "The guest is on a site of Al, 0.01 Å from its centre. Empty site: Al (5.0 Å from the guest)."}}, "hops": [{"from": "A", "to": "B", "in which": "an atom of Al moves 2.73 Å", "top, eV": 0.91}, {"from": "B", "to": "A", "in which": "an atom of Al moves 2.73 Å", "top, eV": 0.91}, {"from": "A", "to": "C", "in which": "an atom of Al moves 2.69 Å", "top, eV": 0.82}, {"from": "C", "to": "A", "in which": "an atom of Al moves 2.69 Å", "top, eV": 0.82}, {"from": "A", "to": "A", "in which": "the guest moves 2.62 Å", "top, eV": 0.58}]}, "run_times": ["r²SCAN relaxation of the perfect supercell, in our DFT code (128 atoms): 65 s on 16 vCPUs (AMD EPYC).", "r²SCAN single points at the full cutoff, on the fine mesh with a search for lower electronic states, and on the coarse mesh, in our DFT code, 2 runs (127 to 128 atoms): 809 to 1,558 s each on 16 vCPUs (AMD EPYC).", "single points in PBEsol, RPBE, optB86b-vdW, in our DFT code, 2 runs (127 to 128 atoms): 161 to 207 s each on 8 vCPUs (AMD EPYC).", "relaxations of a reference crystal or molecule in each functional, in our DFT code, 10 runs (1 to 8 atoms): 4 to 51 s each on 8 vCPUs (AMD EPYC, Intel Xeon).", "a search for forms and paths with the learned potential PET-OMat-S 1.0, which only proposes structures (127 atoms): 421 s on 8 vCPUs (AMD EPYC).", "a stretch of the search for the lowest path, which is many r²SCAN relaxations and elastic bands, in our DFT code (127 atoms): 76 s on one H100.", "r²SCAN single points at the full cutoff, on the fine mesh with a search for lower electronic states, and on the coarse mesh, in our DFT code, 6 runs (127 to 128 atoms): 33 to 60 s each on one H100.", "single points in PBEsol, RPBE, optB86b-vdW, in our DFT code, 2 runs (127 to 128 atoms): 13 to 55 s each on one H100.", "a search for single sites' forms with the learned potential PET-OMat-S 1.0, which only proposes structures, 2 runs (127 to 128 atoms): 75 to 288 s each on 4 vCPUs (AMD EPYC).", "r²SCAN relaxations of one site, in our DFT code, 2 runs (127 to 128 atoms): 91 to 174 s each on 8 vCPUs (AMD EPYC, AMD EPYC 9755)."]}